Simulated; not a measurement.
{"formula": "Ag2CdSiSe4", "space_group": "I-42m", "property": "point defect", "of": {"defect": "Se vacancy"}, "method": {"name": "HSE06 supercell at one k-point, with the atoms held where r²SCAN+rVV10 left them after a search in PBEsol, and corrected for its size", "program": "VASP 6.6.1, with our DFT code for the band gap and the permittivities, and pydefect 0.10.1 for the correction", "known_error": "Seven anion vacancies' levels were 0.5 eV from measured ones on average."}, "notes": ["Charges from +2 to −4 were calculated, in a supercell of 48 atoms whose images lie 11.0 Å apart. There, at one mean-value k-point, away from Γ, VASP relaxed 21 defect structures with PBEsol, and then, with r²SCAN+rVV10, the best at each charge that the defect held. A relaxation stops, often at its first step in the second functional, once it is predicted to gain under 4 meV more in the first or 8 meV in the second, and that gain is counted. One that runs out of steps may have up to 50 meV left. The size correction (after Kumagai and Oba) uses a static permittivity of 9.1 to 10.7 by axis.", "The remaining notes are on the crystal's structure and ground state.", "Another structure of this formula, one from our own calculations in space group I-4, lies 12 meV per atom below the crystal.", "r²SCAN+rVV10 puts Cu's and Ag's filled d levels too high, so such a compound's gap is typically 0.6 to 1.1 eV too narrow, and can close."], "caution": "Some of these results are doubtful; see the notes after them.", "values": {"host_band_gap_eV": 1.4, "stable_charges": [2, 0, -1], "transition_levels": [{"charges": "+2/0", "above_valence_band_eV": 0.44, "below_conduction_band_eV": 0.96}, {"charges": "0/-1", "above_valence_band_eV": 1.1, "below_conduction_band_eV": 0.3}]}, "structure": {"cell": {"a": 5.805, "c": 12.01}, "sites": [["Ag", "4d", 0, 0.5, 0.25], ["Cd", "2a", 0, 0, 0], ["Si", "2b", 0, 0, 0.5], ["Se", "8i", 0.2217, 0.2217, 0.3846]], "relaxed_in": "r²SCAN+rVV10", "starting_structure": "a calculated one, made by putting other elements into a structure from the Materials Project or the Crystallography Open Database and relaxing it with the learned potential PET-OMat"}, "ground_state": {"method": "r²SCAN+rVV10", "program": "our DFT code", "energy_above_hull_meV_per_atom": 30, "magnetic_order": "none"}, "notes_on_the_results": {"notes": ["VASP then ran HSE06 on five of the defect's structures and on the perfect cell, with the atoms held. Those are the states that were stable in r²SCAN or might become so, and the hybrid hasn't tested any other charge. The valence-band top is the perfect cell's highest level, moved by r²SCAN's step from its k-point to the true top, and the gap of 1.4 eV is HSE06's by our DFT code.", "As the Fermi level rises through the gap, the defect's charge goes from +2 to 0, then −1. (+2/0) lies 0.44 eV above the valence-band top and 0.96 eV below the conduction-band bottom. It takes more than one electron at once (negative U), and there the charge +1 lies 0.35 eV higher. (0/−1) lies 1.10 eV above the valence-band top and 0.30 eV below the conduction-band bottom.", "Counting from the valence-band top, the study from r²SCAN+rVV10's energies, in the same gap, has (+2/0) at 0.19 eV; (0/−1) at 1.04 eV.", "At a charge of +2, its nearest Si (at first 2.29 Å away) moves about 0.75 Å outwards, its 2 nearest Ag (at first 2.62 Å away) move about 0.8 Å outwards, and its nearest Cd (at first 2.67 Å away) moves about 0.65 Å outwards. At a charge of 0, one Ag atom nearby moves 3.1 Å, into the empty site, and then has 1 Si at 2.51 Å, 2 Ag at 2.73 to 2.97 Å, 3 Se at 2.73 to 2.88 Å and 1 Cd at 2.80 Å, while one other Ag atom moves 2.9 Å. At a charge of −1, with one unpaired electron and 61% of the atoms' spin on one Si, two Ag, one Cd and one Se, one Ag atom nearby moves 1.9 Å towards the site, and then has 1 Si at 2.47 Å, 1 Se at 2.72 Å, 1 Ag at 2.74 Å and 1 Cd at 2.79 Å, while one other Ag atom moves 1.2 Å.", "At a charge of 0 it has in effect become Ag on Se's site beside a vacancy of Ag. No barrier to that change was calculated, so a plain vacancy may persist, with other levels. Only the nearest neighbours are listed, so longer bonds may be left out."]}, "run_times": {"this_property": ["Our DFT code, r²SCAN single point, 2 runs (8 atoms): 8 s (200 k-points) and 9 s (75 k-points) on 4 vCPUs.", "Our DFT code, r²SCAN single point with band energies, 3 runs (8 atoms): from 7 s (5×5×5 k-mesh, bands at 4 k-points) to 16 s (147 k-points, bands at 71 k-points) on 4 vCPUs, summing to 34 s.", "Our DFT code, HSE06 single point with band energies (8 atoms, 75 k-points, bands at 2 k-points): 79 s on 16 vCPUs (Intel Xeon).", "Our DFT code, r²SCAN DFPT Γ-point phonons, permittivity and Born charges with their ground state (8 atoms, 147 k-points, 8×8×8 k-mesh for the density and further k-points of its own for the field's response): 8.8 min on 4 vCPUs (Intel Xeon Platinum 8259CL).", "pydefect, finite-size charge corrections, 32 runs: 2 to 4 s each on 4 vCPUs, summing to 80 s.", "Its runs, timed or not, include those on the perfect crystal, and the semilocal search for the defect's structures."]}}